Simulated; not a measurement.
{"formula": "LaMgCu2", "space_group": "Pmmn", "property": "electric field gradients and quadrupole couplings", "method": {"name": "r²SCAN", "program": "dft", "known_error": "In our tests on 74 crystals, 83 quadrupole couplings of various elements lay typically 10% from the measured ones, and within 25% four times in five, though small ones can be far off."}, "notes": ["The gradients are for atoms at rest. Vzz is the tensor's principal value of largest size. A coupling is the size of eQVzz/h, for the isotope's tabulated quadrupole moment Q (Stone, IAEA, INDC(NDS)-0833, 2021)."], "caution": "Some of these results are doubtful; see the notes after them.", "values": {"sites": {"La": {"Vzz_1e21_V_per_m2": 0.36, "asymmetry": 0.73, "isotope": "139La", "quadrupole_coupling_size_MHz": 1.77, "highest_NQR_line_MHz": 0.358}, "Mg": {"Vzz_1e21_V_per_m2": 1.6, "asymmetry": 0.84, "isotope": "25Mg", "quadrupole_coupling_size_MHz": 7.71, "highest_NQR_line_MHz": 2.09}, "Cu": {"Vzz_1e21_V_per_m2": 4.49, "asymmetry": 0.24, "Vzz_axis": "towards a neighbouring La", "isotope": "63Cu", "quadrupole_coupling_size_MHz": 23.9, "highest_NQR_line_MHz": 12.1}}}, "structure": {"origin_choice": 2, "cell": {"a": 4.636, "b": 6.828, "c": 5.257}, "sites": [["La", "2a", 0.25, 0.25, 0.1831], ["Mg", "2b", 0.25, 0.75, 0.3087], ["Cu", "4e", 0.25, 0.0455, 0.6604]], "relaxed_in": "r²SCAN", "starting_structure": "a calculated one from the Alexandria database"}, "ground_state": {"method": "r²SCAN", "program": "dft", "energy_above_hull_meV_per_atom": 47, "magnetic_order": "none"}, "notes_on_the_results": {"notes": ["By Löwdin's projections, Cu's d orbitals hold 9.76 electrons, and dxy + dx²−y² − (dxz + dyz)/2 − dz² is +0.02, with z along the axis of Vzz. These counts move charge from anions to cations, so they compare only between sites with like neighbours, and to about 0.03 electron. A positive imbalance makes Vzz more positive, but uneven p orbitals, which aren't counted, often outweigh it.", "At La and Mg, a coarser mesh of k-points may change the gradient by up to a quarter, or by 0.04 × 10²¹ V/m² where it is small.", "Where the asymmetry is near 1, Vzz's sign and axis say little.", "The remaining notes are on the crystal's structure and ground state.", "Another structure of this formula, one from the Materials Project in space group P6_3/mmc, lies 17 meV per atom below the crystal."]}, "run_times": {"this_property": ["r²SCAN single point with electric field gradients, 2 runs (8 atoms): 11 s (1,120 k-points) and 18 s (2,340 k-points) on 16 vCPUs (AMD EPYC).", "r²SCAN single point (8 atoms, 540 k-points): 58 s on 4 vCPUs (Intel Xeon).", "Together these used 12 vCPU-minutes."]}}